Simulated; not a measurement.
{"formula": "YbNi4Ga", "space_group": "Cmmm", "property": "magnetic ground state among collinear orders", "method": {"name": "r²SCAN", "program": "dft", "known_error": "On compounds of Ce, Yb and the actinides in our tests, it told rightly whether a magnet has a net moment or is an antiferromagnet in 29 of 41, and gave moments to 30 of 43 that have no magnetic order. Its competing phases and elements may have used any of our builds. Put on one zero, their energies agreed within 0.13 meV per atom in nine of ten, but about one magnetic run in fifty ended in another state."}, "notes": ["The moments are spins alone, and a site's is that within a sphere whose radius is about 0.4 of its atom's shortest bond.", "The values with spin–orbit coupling rest on a further run, with no atom moved and the spins started along c. All the others leave it out.", "One compound that might be among its lowest competing phases, Yb₂Ni₅Ga₅ (structure by analogy, space group Pm, with 36 atoms in its primitive cell), went uncalculated, so the energy above the hull may be too low.", "r²SCAN binds trivalent Yb too weakly, by about 0.6 eV for each Yb atom beyond its usual error, and divalent YbCl₂ by 0.4, in our tests against measurement. It also puts Yb's filled 4f levels too high, which narrows the gap of a compound of divalent Yb or closes it.", "r²SCAN can give a metal moments that are too large, or that the real one lacks, and can choose the wrong order."], "caution": "Some of these results are doubtful; see the notes after them.", "structure": {"cell": {"a": 4.925, "b": 8.418, "c": 3.955}, "sites": [["Yb", "2a", 0, 0, 0], ["Ni", "4f", 0.25, 0.25, 0.5], ["Ni", "4i", 0, 0.3291, 0], ["Ga", "2c", 0.5, 0, 0.5]], "relaxed_in": "r²SCAN", "starting_structure": "a guess, made by putting other elements into another crystal's structure, and relaxing or resizing it with learned potentials"}, "values": {"magnetic_order": "antiferromagnetic", "net_moment_μB_per_formula_unit": 0.0, "site_moments_μB": {"Yb": [0.45, -0.45]}, "with_spin_orbit": {"sizes_of_spin_moments_μB": {"Yb": 0.31}}, "without_it_on_the_same_k_points": {"sizes_of_spin_moments_μB": {"Yb": 0.44}}}, "ground_state": {"method": "r²SCAN", "program": "dft", "energy_above_hull_meV_per_atom": 0}, "notes_on_the_results": {"notes": ["By their coarse meshes of k-points, the list's energies can be several meV off.", "Spins are opposed in all of the Yb–Yb pairs at 3.95 Å and in half at 4.88 Å. The spins form alternating (111) layers, 2.9 Å apart.", "This is the lowest state found from seven collinear starts. The list's distances and energies, per Yb, are from rougher runs with fewer k-points, on the structure relaxed from parallel spins. With the full k-points, and relaxed only where that promised a gain, this state lies 7.7 meV per Yb below parallel spins. Relaxing this order promised next to no gain, so its structure is the one to which the parallel start relaxed. The list leaves out further states, from −8.5 up."]}}